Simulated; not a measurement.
{"formula": "Sr3InP3", "space_group": "Pnma", "property": "effective masses", "method": {"name": "r²SCAN+rVV10 without spin–orbit coupling or phonons, as the bare bands' conductivity masses, averaged over each edge's carriers at 300 K", "program": "The DFT code and BoltzTraP2 26.3.1", "known_error": "In our tests against HSE06 with spin–orbit coupling, r²SCAN's mean masses were 8% off for the electrons of 12 semiconductors and 13% off for the holes of nine, which were mostly too light."}, "notes": ["A carrier's mass is the harmonic mean over directions.", "The distance to the next band is the least at one k-point, among the states within 0.1 eV of the edge."], "caution": "The crystal's structure or ground state is in some doubt; see the notes after the results.", "values": {"electron_mass_mₑ": 0.37, "electron_masses_by_direction_mₑ": {"along b": 0.16, "along a": 0.73, "along c": 2.1}, "electron_density_of_states_mass_mₑ": 0.61, "effective_density_of_conduction_states_at_300_K_per_cm3": 1.2e+19, "conduction_bottom_at": "Γ", "distance_to_the_next_conduction_band_eV": 0.0, "hole_mass_mₑ": 0.63, "hole_masses_by_direction_mₑ": {"along b": 0.29, "along c": 1.3, "along a": 1.8}, "hole_density_of_states_mass_mₑ": 0.83, "effective_density_of_valence_states_at_300_K_per_cm3": 1.9e+19, "valence_top_at": "Γ", "distance_to_the_next_valence_band_eV": 0.01}, "structure": {"cell": {"a": 12.818, "b": 4.324, "c": 13.825}, "sites": [["Sr", "4c", 0.0737, 0.25, 0.1045], ["Sr", "4c", 0.2742, 0.25, 0.2935], ["Sr", "4c", 0.3562, 0.25, 0.003], ["In", "4c", 0.0526, 0.25, 0.7018], ["P", "4c", 0.0467, 0.25, 0.3564], ["P", "4c", 0.0952, 0.25, 0.885], ["P", "4c", 0.2416, 0.25, 0.6281]], "relaxed_in": "r²SCAN+rVV10", "starting_structure": "a measured one from the Crystallography Open Database"}, "ground_state": {"method": "r²SCAN+rVV10", "program": "dft", "energy_above_hull_meV_per_atom": 0, "magnetic_order": "none"}, "notes_on_the_results": {"notes": ["The remaining notes are on the crystal's structure and ground state.", "Learned potentials relaxed some other structures of this formula and put them higher, and DFT didn't calculate them, so one may still be lower.", "At its size, the gap in r²SCAN+rVV10 is typically 20 to 40% too narrow, by our tests, and can be under half the real one."]}, "run_times": {"this_property": ["r²SCAN+rVV10 single point with band energies, 6 runs (28 atoms, 12 k-points): from 14 s (bands at 24 k-points) to 93 s (bands at 250 k-points) on 16 vCPUs (AMD EPYC), summing to 5.9 min.", "BoltzTraP2, band interpolation and Boltzmann transport (28 atoms, 11 bands, 446 irreducible k-points): 8 s on 4 vCPUs (AMD EPYC).", "Together these used 95 vCPU-minutes."]}}